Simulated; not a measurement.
{"film": "CoSi2", "face": "CoSi₂(110)", "precursor": "Co(acac)3", "co_reactants": ["SiHCl3", "H2"], "abbreviations": {"Hacac": "acetylacetone (enol), C5H8O2", "acac": "acetylacetonate, C5H7O2"}, "about": "A calculated cycle of thermal atomic layer deposition (ALD), in growth on one face of the film itself, so it says nothing of nucleation on another material. Its values are calculated, and use a measurement only where they say so. The precursor and the process may never have been tried, and volatility wasn't calculated. * marks an adsorbed species, (g) a gas and (s) a solid. Formulas show which atoms are joined, and no multiple bonds.", "caveat": "In rev-vdW-DF2's tests of this slab with Cl, CO and an adatom, a finer k-mesh than the energies' moved an energy of adsorption by up to 0.03 eV (1.8%), a wider cell (where the site was the same) by 0.02 eV (1.3%), and more held layers by 0.03 eV (1.8%), where the percentages are of those energies' mean size.", "series": ["Thermal ALD on CoSi₂(110) with SiHCl3 and then H2, in which the metal's precursor changes", "Thermal ALD on CoSi₂(110) from Co(acac)3, in which the co-reactant changes", "Thermal ALD from Co(acac)3 and SiHCl3 and then H2, in which the film or its face changes"], "conditions": "Co(acac)3 at 10 Pa for 2 s, then SiHCl3 at 100 Pa for 10 s, then H2 at 100 Pa for 10 s, each followed by 5 s in vacuum.", "method": {"slab": "The slab was cut from the crystal at rev-vdW-DF2's lattice (a = 5.349 Å), and is 7.6 Å thick, with its lowest 60% of atoms held and Co and Si outermost. In rev-vdW-DF2 its surface energy is 16% above that of the lowest face that was tried, (111), at chemical potentials midway between those of the film's equilibria with its two neighbouring solids.", "dft": "Plane-wave PAW DFT in our DFT code. Each adsorbed fragment and each step was calculated alone on a slab about 11 to 14 Å wide. Learned potentials proposed poses and paths, and rev-vdW-DF2 gave the structures and the adsorbates' harmonic vibrations. r²SCAN+rVV10, optB88-vdW and RPBE are single points on those. optB88-vdW is close kin to rev-vdW-DF2, so their agreement shows little. RPBE has no dispersion, and can leave a molecule unbound on those structures, which acts as a false barrier to its landing, so its kinetics means little for bulky precursors.", "network": "The steps were listed by rule: the loss of each ligand, the scissions of small fragments, chosen transfers of H and of ligands, and the ways to volatile products. A step outside that list may be faster. A metal complex or silane that any of our cycles doses is taken only in the pose in which it lands, even where a step makes it on the face. Some have a form that is lower by 0.2 to about 2 eV, so such a step can be far too slow. A larger ligand breaks down only by the one or two routes that a rough search with the learned potential PET-MAD found easiest, and takes H in one order. That choice matters: for one Ru precursor, adding other cycles' carbon fragments cut the growth 7 to 600 times, and the precursor's own deposition thousands of times.", "rates": "Harmonic transition-state theory, on the adsorbates' own modes less a saddle's lowest, with those under 50 cm⁻¹ raised to that, and ideal gases with their full entropy. There's no tunnelling, and equivalent paths count once. Diffusion and a molecule's landing in its adsorbed state are assumed to have no barrier. An atom joins or leaves a solid, with no barrier, as a bare adatom. On a flat face a lone one usually lies well above the solid, so the last ligand may leave more easily at a real step or island. A metal atom can also do so with one of the face's O, as at a kink, and in a further run with one halogen. Either can give etching, which may or may not be real. Where DFT's layers of a compound film's own elements, or of Al or Zn, gather into islands, atoms also pass straight between those and the solids, which can speed etching as well as growth, though a step's values are a lone adatom's. Other atoms first have to leave theirs.", "simulation": "Our own mean-field rate equations, with 15 sites a nm² and nothing fitted to measurements, ran from the clean face for up to 100 cycles. Residues can go on building up for thousands, so even a growth that isn't marked as still changing may later fall, or stop. By-products never return, one with a metal, Si or B but no C or H leaves no faster than its vapour pressure in that functional allows (where it isn't also a reactant, and the calculated solids and 100 Pa of O2 can make it up; RPBE's is often many powers of ten above the others', and can give false etching), and the face keeps its structure. In a cycle, residues stay on top and block the face, and a solid that their chemical potentials favour is only noted. The precursor was also run by itself, on the steps that all its cycles on this face share, and once more with its metal's carbides, nitrides, oxides and phosphides free to grow and one atomic layer of the film within reach. Any carbon of its own can also become graphite, with no barrier, in a third such run, and in no other. In those three its own O, and its N except on a nitride, are crowded as its other fragments are. No other solid has a surface of its own, so the model can miss the growth of an oxide that ends a real window. The cycles ended sooner only where they repeated exactly, or were very slow to integrate. Any others are marked as still changing if their deposit varied by over 5% plus 0.005 atoms a nm² in the last 30, unless they swing. A swing's mean can depend on the time steps. The metal and each calculated compound of the film's two elements can grow, with no barrier to nucleation or to mixing, though a bare metal atom reaches a compound only through its pure solid, and one atomic layer of the earlier film can react in each cycle, or in the whole of a reactant's run by itself. Many windows rest on that depth. Si or B that nothing takes up stays adsorbed, so its dose limits itself by assumption. Bare foreign adatoms that are under 1e-20 a site name no solid, unless the face also holds islands of them, or bare carbon chains.", "crowding": "A fragment's binding weakens as in DFT's layers of it, or of one with the same two or more atoms other than H, and steeply beyond the densest, which a small cell can make too sharp for a large ligand. Any other, and NH3, is raised by the layer's spreading pressure times its van der Waals footprint, and if it's volatile by at most its binding. Any attraction in DFT's layers is left out, unless single atoms gather into islands. A gas with a calculated vapour pressure counts as volatile above 1e-4 Pa, a sharp switch that can itself start or stop the growth. Only this cycle's own layers lend their curves, so another cycle on this face may crowd the same fragment differently. A molecule that may lie on top of the layer takes almost no room, so one that evaporates slowly can pile up past a layer. A metal complex's saddle is raised as its reactants are, and any other by the mean of its two sides. There are no hydrogen bonds between unlike species, so NH3 and H2O are hindered too much. In 5678 of our rev-vdW-DF2 calculations of a fragment or a saddle in a layer of another, made after this rule was chosen, the mean rise was 0.52 eV, and 0.80 eV by this rule, whose mean error was 0.50 eV (77% of the rises' mean size). 40% of those layers were of O, CO, Cl or F, and 75% on pure metals. A full layer can jam, since a step's products need their whole size in it, which can give a false lack of growth. Growth can be very sensitive to those sizes: making one residue 7% smaller cut one cycle's a hundredfold, and giving fragments that differ only in H their own sizes, in place of one, moved some onsets by over 200 K, in several functionals alike. The model also assumes that H crowds only H, that bare metal atoms crowd only each other, that a co-reactant's own O, N, halogen, Si, B, Al or Zn species crowd only each other (but for O beside a halide or oxide precursor), and that all the rest crowd each other. In DFT's layers those groups do crowd each other. The assumption stands in for a real layer's defects and for reactions on top of it, so the groups' amounts can add up to more than a real face holds. One further run has a single group. Where a layer was calculated in two cells, and its lone fragment binds more strongly in the wider one than in the narrower, that gain is left out, as is any smaller repulsion."}, "checks_against_measurements": ["This model missed our pass mark against published processes (70% of each outcome right, and temperatures within 50 K, better than guessing their median and 75% in order). So did an earlier version, whose cases guided its changes. It ran at its own doses, on flat faces, and is fitted to no case, but wasn't built blind to any. Growth counted, self-limited or not, at any temperature that the paper tried, unless one foreign solid stayed favoured. The figures are rev-vdW-DF2's. Its new cases are too few for a pass. Of 6 processes that grew the metal, it grew it in 3, but all of those are just old cases with one more dose. In 6 that grew an oxide or a nitride, it grew no metal, but nothing else either. For 7 precursors, its temperatures of decomposition were a mean 219 K from the published ones (42% of the absolute temperature; +162 K with its sign), or 120 K (23%; +40 K) if their carbon can become graphite, against 85 K for guessing their median. Many of the published ones are only upper bounds, and one is disputed. On the old cases, which are no test of the changes, it grew the metal in 19 of the 24 that did (RPBE in 4, and rev-vdW-DF2 in 2 if every adsorbate crowds every other), and wrongly in 3 of the 11 that didn't. It was off by 78 K (16%; +58 K) in 18 lowest reported temperatures of growth, against 47 K for guessing, and by 267 K (50%; +255 K) in 8 of decomposition, or 126 K (24%; +37 K) with graphite, against 86 K. Temperatures outside 50 to 650 °C count as those ends, and without graphite 9 of the 15 precursors didn't decompose below 650 °C. Most of the processes that grew the metal burn the ligands of Ru, Rh or Ir, and none confirms the model's growth from a chloride, or of a silicide or an aluminide.", "The model also missed our pass mark on published processes for Co, Cu, Ni, Pt, W and four nitrides, with no silicide or aluminide among them. They were listed beforehand, but the model was then changed after runs on closely related cycles, and a few weren't calculated. In rev-vdW-DF2 it grew the metal in 13 of 15 that did (7 if every adsorbate crowds every other, and 4 in RPBE), though two of those were only a Cu precursor's own decomposition. The count stayed at 13 until more of nitrogen's steps were added, which made it 14, but that came after these results had been seen, so the gain is no test. It grew the metal in just 2 of 12 more that had been set aside as poorer tests. It grew a conducting nitride in 2 of 10 that did, and only from 450 °C. Of 28 that gave an oxide, another nitride or nothing, it wrongly grew the conductor in 11 (4 with that crowding), and nothing in 14. With O₂ or O₃ as the only co-reactant, all 12 processes of Co, Cu, Ni and W really gave oxides, but it gave the metal in 7. It was off by a mean 122 K (23% of the absolute temperature; +89 K with its sign) in 11 lowest reported temperatures of growth, most of all on the nitrides, against 79 K for guessing their median. In 11 temperatures of decomposition, many only bounds and none on Cu or Ni, it was off by 264 K (51%; +264 K), or 135 K (26%; +84 K) with graphite, against 66 K. Those figures count as 650 °C the 2 that didn't grow below that, and the 7 that didn't decompose (1 with graphite).", "Against the tabulated enthalpies of 26 whole reactions of 12 precursors (halides, carbonyls and RuO₄), for each molecule of precursor, the mean absolute error was 1.57 eV (47% of the mean size) in rev-vdW-DF2, 1.59 (47%) in r²SCAN+rVV10, 1.94 (57%) in optB88-vdW and 1.76 (52%) in RPBE. Every one was too far uphill in every method, so the methods' spread doesn't show this error. VASP repeated three of them in all but RPBE, and was a further 0.05 to 0.36 eV uphill (2% to 13% of the error). In rev-vdW-DF2, 93 differences between them of over 0.3 eV (5.1 on average) were 15% off, and 95% had the right sign. So rev-vdW-DF2 missed our pass mark (0.5 eV and 15%). For 3 that burn two precursors' ligands, the mean absolute error was 5.53 eV (8.9% of the mean size) in rev-vdW-DF2, 4.46 (7.1%) in r²SCAN+rVV10, 5.67 (9.1%) in optB88-vdW and 4.88 (7.8%) in RPBE. So rev-vdW-DF2 missed our pass mark (the same).", "Against 15 barriers of small molecules on Ru, Rh, Ir and NiAl, derived from measurements (three are those of functionals that match molecular beams, one of them RPBE), the mean absolute error was 0.41 eV (46% of the mean size) in rev-vdW-DF2, 0.50 (55%) in r²SCAN+rVV10, 0.35 (39%) in optB88-vdW and 0.16 (18%) in RPBE. On average rev-vdW-DF2 put the 7 from the gas 0.56 eV (77%) too low, the 5 splittings on the surface 0.29 eV (31%) too low and the 3 recombinations 0.28 eV (22%) too high. In rev-vdW-DF2, 29 differences between them of over 0.2 eV (0.87 on average) were 58% off, and 86% had the right sign. So rev-vdW-DF2 missed our pass mark (0.2 eV and 25%, with differences under 50% off and 85% right in sign). RPBE met it. Trends between faces are barely tested. No measured case had a halogen, a precursor or a large ligand, or was on Mo or a silicide.", "Against 9 binding energies of H, O and small molecules on Ru, Rh and Ir, derived from measurements, the mean absolute error was 0.33 eV (29% of the mean size) in rev-vdW-DF2, 0.49 (43%) in r²SCAN+rVV10, 0.33 (29%) in optB88-vdW and 0.29 (25%) in RPBE. In rev-vdW-DF2, all of them were too strong. RPBE's error is mostly that of NH₃ and two alkanes, which it binds too weakly or not at all. In rev-vdW-DF2, 7 differences between them of over 0.2 eV (0.61 on average) were 25% off, and 100% had the right sign. So rev-vdW-DF2 missed our pass mark (0.2 eV and 25%, with differences under 50% off and 85% right in sign). Trends between faces are barely tested. No measured case had a halogen, a precursor or a large ligand, or was on Mo or a compound."], "this_network": {"fragments": 101, "steps": {"with a saddle": 135, "with no saddle on their lowest proposed path": 1, "with an estimated top": 4, "dropped, since a fragment of theirs falls apart by itself": 2}, "layers": 17}, "how_steps_are_given": "Each functional's list is the reaction energy and the barrier (electronic, in eV), and log10 of the rate constant per second at 200, 300 and 400 °C. All are for the bare face, and count from reactants that lie apart, so crowding changes them. A rate is the constant times each reactant's coverage, and a landing's is for one site at its dose's pressure. The bonds and the prefactor are rev-vdW-DF2's, and the prefactor goes with the electronic barrier at 300 °C. The lists of fastest steps rank only scissions, chosen transfers and desorption, and not additions or most other reverse steps, which may be faster.", "cycle": {"simulation": "rev-vdW-DF2's at 400 °C", "outcome": "no growth of CoSi2, with solid SiO2 favoured", "route": "A closed route for one unit of film, which doesn't run at any useful rate. It's pieced together from the commonest steps in any of that simulation's cycles, with a preference for taking up a co-reactant and for ordinary by-products.", "net": {"reaction": "Co(acac)3(g) + 2 SiHCl3(g) + 21/2 H2(g) → CoSi2(s) + 2 CH3CCH(g) + 9/2 C2H4(g) + 6 HCl(g) + 6 H2O(g)", "electronic energy, and free energy at 200, 300 and 400 °C with each gas at 1 bar, in eV": {"rev-vdW-DF2": [7.34, 3.19, 2.15, 1.16], "r²SCAN+rVV10": [8.15, 4.0, 2.96, 1.97], "optB88-vdW": [8.17, 4.01, 2.98, 1.99], "RPBE": [4.73, 0.58, -0.46, -1.45]}, "agreement": "The functionals disagree on the sign at 300 °C, where they differ by up to 3.44 eV, or 161% of its mean size.", "by_other_methods": {"about": "Enthalpy at 298 K, partly from measurement. The gases and the solid's free atoms are in each method, in Gaussians, with rev-vdW-DF2's vibrations. The atoms condense by their elements' measured enthalpies of sublimation (CRC Handbook, 2000), and a compound forms from its elements in rev-vdW-DF2. It has no spin–orbit coupling, whose lowering of a heavy atom would put deposition further downhill. No rate or simulation uses it. Against the tabulated enthalpies of 12 reductions of gaseous halides and oxides by H₂, the mean absolute error was 0.46 eV (20% of the mean size) in ωB97M-V, 0.55 (23%) in ωB97M(2) and 0.35 (15%) in CCSD(T). So ωB97M-V missed our pass mark (0.5 eV and 15%). On the 26 reactions by which the slabs' methods were checked, the mean absolute error was 0.72 eV (21% of the mean size) in ωB97M-V, 0.85 (25%) in ωB97M(2) and 0.32 (9.4%) in CCSD(T). On the 3 that burn ligands, the mean absolute error was 1.68 eV (2.7% of the mean size) in ωB97M-V, 1.68 (2.7%) in ωB97M(2) and 0.32 (2.1%) in CCSD(T) (on the 1 that gave a value). No scored case had Rh or Ir. The double hybrid ωB97M(2) can break down on Ni and Co complexes: it gives 4.0 eV for Ni(CO)4 → Ni + 4 CO, over twice CCSD(T)'s 1.9. No scored case had Co.", "enthalpy_at_25_°C_eV": {"ωB97M-V": 6.33, "ωB97M(2)": 7.13}}}, "doses": [{"dose": "Co(acac)3", "sum": "Co(acac)3(g) → Co* + CH2CCCCH* + 2 CH3CCH(g) + CH2CCC* + 4 H2(g) + 6 O*", "steps": [{"step": "Co(acac)3(g) → Co(acac)3*", "rev-vdW-DF2": [-1.95, 0.0, 3.6, 3.6, 3.6], "r²SCAN+rVV10": [-2.53, 0.0, 3.6, 3.6, 3.6], "optB88-vdW": [-2.01, 0.0, 3.6, 3.6, 3.6], "RPBE": [1.55, 1.55, -22.6, -19.7, -17.7]}, {"step": "Co(acac)3* → Co(acac)2* + acac*", "note": "Its top is the highest of several saddles.", "rev-vdW-DF2": [-2.16, 0.74, 6.7, 8.0, 9.0], "r²SCAN+rVV10": [-2.03, 0.64, 7.8, 8.9, 9.7], "optB88-vdW": [-2.11, 0.67, 7.5, 8.7, 9.6], "RPBE": [-1.95, 0.45, 9.8, 10.6, 11.2], "bonds_at_the_saddle": "Co–O 3.01 Å", "log10_prefactor": 14.6}, {"step": "Co(acac)2* → Co(acac)* + acac*", "rev-vdW-DF2": [-1.63, 0.94, 3.5, 5.3, 6.5], "r²SCAN+rVV10": [-1.48, 0.51, 8.1, 9.1, 9.7], "optB88-vdW": [-1.41, 0.9, 4.0, 5.6, 6.8], "RPBE": [-1.59, 0.23, 11.1, 11.5, 11.8], "bonds_at_the_saddle": "Co–O 2.28 Å", "log10_prefactor": 13.6}, {"step": "Co(acac)* → Co(CH3C(O)CC(CH3)O)* + H*", "note": "Its top is the highest of several saddles.", "rev-vdW-DF2": [-0.03, 0.65, 6.7, 7.8, 8.6], "r²SCAN+rVV10": [-0.09, 0.73, 5.8, 7.1, 8.0], "optB88-vdW": [0.02, 0.7, 6.1, 7.4, 8.2], "RPBE": [-0.14, 0.53, 8.0, 8.9, 9.6], "bonds_at_the_saddle": "C–H 1.11 Å", "log10_prefactor": 13.5}, {"step": "Co(CH3C(O)CC(CH3)O)* → Co* + CH3C(O)CC(CH3)O*", "rev-vdW-DF2": [-0.48, 0.37, 8.7, 9.4, 9.9], "r²SCAN+rVV10": [-0.53, 0.36, 8.7, 9.4, 9.9], "optB88-vdW": [-0.57, 0.3, 9.3, 9.9, 10.3], "RPBE": [-0.43, 0.15, 10.9, 11.2, 11.5], "bonds_at_the_saddle": "Co–C 2.70 Å", "log10_prefactor": 12.6}, {"step": "acac* → CH3C(CH)O* + CH3CO*", "times": "2", "rev-vdW-DF2": [-0.03, 0.61, 7.5, 8.6, 9.4], "r²SCAN+rVV10": [-0.15, 0.64, 7.2, 8.3, 9.1], "optB88-vdW": [-0.02, 0.61, 7.6, 8.6, 9.4], "RPBE": [-0.21, 0.52, 8.5, 9.4, 10.1], "bonds_at_the_saddle": "C–C 2.16 Å", "log10_prefactor": 14.0}, {"step": "CH3C(O)CC(CH3)O* → CH3CCC(CH3)O* + O*", "rev-vdW-DF2": [-0.99, 0.58, 7.4, 8.4, 9.2], "r²SCAN+rVV10": [-1.04, 0.54, 7.8, 8.8, 9.5], "optB88-vdW": [-1.01, 0.68, 6.2, 7.5, 8.4], "RPBE": [-1.11, 0.47, 8.6, 9.4, 10.0], "bonds_at_the_saddle": "C–O 1.72 Å", "log10_prefactor": 13.5}, {"step": "CH3CCC(CH3)O* → CH3CCCCH3* + O*", "rev-vdW-DF2": [-0.79, 0.74, 4.8, 6.1, 7.0], "r²SCAN+rVV10": [-0.84, 0.65, 5.8, 6.9, 7.6], "optB88-vdW": [-0.82, 0.85, 3.7, 5.2, 6.2], "RPBE": [-0.79, 1.11, 0.9, 2.8, 4.2], "bonds_at_the_saddle": "C–O 1.54 Å", "log10_prefactor": 12.6}, {"step": "CH3CCCCH3* → CH3CCCCH2* + H*", "rev-vdW-DF2": [0.08, 0.54, 7.4, 8.2, 8.7], "r²SCAN+rVV10": [-0.12, 0.38, 9.2, 9.6, 10.0], "optB88-vdW": [0.07, 0.65, 6.2, 7.2, 7.9], "RPBE": [0.29, 0.95, 3.1, 4.6, 5.7], "bonds_at_the_saddle": "C–H 1.56 Å", "log10_prefactor": 12.9}, {"step": "CH3CCCCH2* → CH2CCCCH2* + H*", "rev-vdW-DF2": [0.37, 0.73, 6.2, 7.3, 8.0], "r²SCAN+rVV10": [0.3, 0.74, 6.0, 7.2, 8.0], "optB88-vdW": [0.51, 0.88, 4.5, 5.9, 6.9], "RPBE": [0.69, 1.02, 3.0, 4.7, 5.9], "bonds_at_the_saddle": "C–H 1.72 Å", "log10_prefactor": 13.6}, {"step": "CH2CCCCH2* → CH2CCCCH* + H*", "rev-vdW-DF2": [0.18, 0.6, 7.4, 8.4, 9.0], "r²SCAN+rVV10": [0.01, 0.55, 8.0, 8.8, 9.4], "optB88-vdW": [0.26, 0.67, 6.7, 7.8, 8.6], "RPBE": [0.29, 0.75, 5.9, 7.1, 8.0], "bonds_at_the_saddle": "C–H 1.73 Å", "log10_prefactor": 13.7}, {"step": "CH3C(CH)O* → CH3CCH* + O*", "times": "2", "rev-vdW-DF2": [-1.07, 0.48, 8.0, 8.8, 9.4], "r²SCAN+rVV10": [-1.17, 0.48, 8.0, 8.8, 9.4], "optB88-vdW": [-1.11, 0.51, 7.7, 8.6, 9.2], "RPBE": [-1.02, 0.59, 6.8, 7.9, 8.6], "bonds_at_the_saddle": "C–O 1.74 Å", "log10_prefactor": 13.1}, {"step": "CH3CCH* → CH3CCH(g)", "times": "2", "rev-vdW-DF2": [2.52, 2.52, -8.2, -3.6, -0.5], "r²SCAN+rVV10": [2.87, 2.87, -11.9, -6.7, -3.1], "optB88-vdW": [2.44, 2.44, -7.3, -2.9, 0.1], "RPBE": [1.69, 1.69, 0.7, 3.6, 5.7], "log10_prefactor": 18.5}, {"step": "CH3CO* → CH3C* + O*", "times": "2", "rev-vdW-DF2": [-1.15, 0.56, 7.1, 8.0, 8.7], "r²SCAN+rVV10": [-1.34, 0.64, 6.2, 7.3, 8.1], "optB88-vdW": [-1.16, 0.57, 7.0, 7.9, 8.6], "RPBE": [-1.11, 0.69, 5.6, 6.8, 7.7], "bonds_at_the_saddle": "C–O 1.73 Å", "log10_prefactor": 12.9}, {"step": "CH3C* → CH2C* + H*", "times": "2", "rev-vdW-DF2": [0.58, 0.98, 2.9, 4.5, 5.6], "r²SCAN+rVV10": [0.66, 0.99, 2.7, 4.4, 5.5], "optB88-vdW": [0.48, 1.04, 2.2, 3.9, 5.2], "RPBE": [0.72, 1.1, 1.6, 3.4, 4.7], "bonds_at_the_saddle": "C–H 1.73 Å", "log10_prefactor": 13.1}, {"step": "CH2C* → CHC* + H*", "rev-vdW-DF2": [0.41, 1.16, 2.1, 4.0, 5.4], "r²SCAN+rVV10": [0.14, 0.96, 4.3, 5.8, 6.9], "optB88-vdW": [0.56, 1.36, 0.0, 2.3, 3.9], "RPBE": [0.53, 1.21, 1.6, 3.6, 5.1], "bonds_at_the_saddle": "C–H 1.55 Å", "log10_prefactor": 14.3}, {"step": "CHC* → C2* + H*", "rev-vdW-DF2": [0.43, 1.29, 0.8, 3.1, 4.6], "r²SCAN+rVV10": [0.31, 1.4, -0.4, 2.0, 3.7], "optB88-vdW": [0.41, 1.31, 0.6, 2.9, 4.5], "RPBE": [0.49, 1.3, 0.7, 2.9, 4.5], "bonds_at_the_saddle": "C–H 1.61 Å", "log10_prefactor": 14.4}, {"step": "CH2C* + C2* → CH2CCC*", "rev-vdW-DF2": [-0.79, 0.88, 4.3, 5.9, 7.1], "r²SCAN+rVV10": [-0.79, 0.91, 4.0, 5.7, 6.8], "optB88-vdW": [-0.6, 1.0, 3.1, 4.9, 6.2], "RPBE": [-0.72, 0.92, 3.9, 5.6, 6.7], "bonds_at_the_saddle": "C–C 2.31 Å", "log10_prefactor": 13.7}, {"step": "2 H* → H2*", "times": "4", "rev-vdW-DF2": [0.13, 0.34, 10.7, 11.4, 11.8], "r²SCAN+rVV10": [0.29, 0.49, 9.2, 10.1, 10.7], "optB88-vdW": [0.09, 0.34, 10.7, 11.4, 11.8], "RPBE": [0.07, 0.31, 11.1, 11.7, 12.1], "bonds_at_the_saddle": "H–H 1.38 Å", "log10_prefactor": 14.4}, {"step": "H2* → H2(g)", "times": "4", "rev-vdW-DF2": [0.39, 0.39, 11.3, 11.8, 12.2], "r²SCAN+rVV10": [0.52, 0.52, 9.9, 10.7, 11.2], "optB88-vdW": [0.36, 0.36, 11.6, 12.1, 12.4], "RPBE": [0.22, 0.22, 13.0, 13.1, 13.1], "log10_prefactor": 15.3}]}, {"dose": "SiHCl3", "sum": "2/3 Co2Si(s) + 4 Co* + 2 SiHCl3(g) → 4/3 CoSi2(s) + 4 CoCl* + 2 HCl(g)", "steps": [{"step": "SiHCl3(g) → SiHCl3*", "times": "2", "rev-vdW-DF2": [-0.43, 0.0, 4.8, 4.8, 4.8], "r²SCAN+rVV10": [-0.48, 0.0, 4.8, 4.8, 4.8], "optB88-vdW": [-0.53, 0.0, 4.8, 4.8, 4.8], "RPBE": [0.24, 0.24, -1.4, -0.7, -0.2]}, {"step": "SiHCl3* → SiCl3* + H*", "times": "2", "note": "Its lowest proposed path had no saddle. Any further barrier is the height of a pose on that path over the lowest one.", "rev-vdW-DF2": [-0.87, 0.0, 13.0, 13.1, 13.1], "r²SCAN+rVV10": [-1.07, 0.0, 13.0, 13.1, 13.1], "optB88-vdW": [-0.74, 0.0, 13.0, 13.1, 13.1], "RPBE": [-0.56, 0.0, 13.0, 13.1, 13.1], "log10_prefactor": 13.1}, {"step": "SiCl3* → SiCl2* + Cl*", "times": "2", "rev-vdW-DF2": [-0.01, 0.15, 10.9, 11.2, 11.4], "r²SCAN+rVV10": [-0.1, 0.13, 11.2, 11.4, 11.6], "optB88-vdW": [0.0, 0.17, 10.6, 11.0, 11.2], "RPBE": [0.01, 0.17, 10.6, 11.0, 11.2], "bonds_at_the_saddle": "Cl–Si 2.56 Å", "log10_prefactor": 12.5}, {"step": "SiCl2* → SiCl* + Cl*", "times": "2", "rev-vdW-DF2": [-0.48, 0.34, 9.2, 9.9, 10.3], "r²SCAN+rVV10": [-0.7, 0.31, 9.6, 10.1, 10.5], "optB88-vdW": [-0.32, 0.47, 7.9, 8.7, 9.3], "RPBE": [-0.48, 0.35, 9.2, 9.8, 10.2], "bonds_at_the_saddle": "Si–Cl 2.61 Å", "log10_prefactor": 12.8}, {"step": "SiCl* → Cl* + Si*", "times": "2", "rev-vdW-DF2": [0.43, 0.95, 2.8, 4.5, 5.8], "r²SCAN+rVV10": [0.47, 1.23, -0.3, 2.0, 3.6], "optB88-vdW": [0.31, 0.86, 3.8, 5.4, 6.5], "RPBE": [0.6, 1.21, 0.0, 2.2, 3.8], "bonds_at_the_saddle": "Si–Cl 2.77 Å", "log10_prefactor": 12.9}, {"step": "1/3 Co2Si(s) + Si* → 2/3 CoSi2(s)", "times": "2", "reaction_energy_eV": {"rev-vdW-DF2": -0.46, "r²SCAN+rVV10": -0.41, "optB88-vdW": -0.42, "RPBE": -0.37}}, {"step": "Co* + Cl* → CoCl*", "times": "4", "rev-vdW-DF2": [0.51, 0.56, 6.9, 8.0, 8.7], "r²SCAN+rVV10": [0.54, 0.65, 6.0, 7.2, 8.0], "optB88-vdW": [0.54, 0.54, 7.1, 8.1, 8.8], "RPBE": [0.55, 0.55, 7.2, 8.2, 8.9], "bonds_at_the_saddle": "Co–Cl 2.80 Å", "log10_prefactor": 12.9}, {"step": "Cl* + H* → HCl*", "times": "2", "rev-vdW-DF2": [1.09, 1.17, 1.6, 3.7, 5.1], "r²SCAN+rVV10": [1.31, 1.41, -1.0, 1.5, 3.3], "optB88-vdW": [1.06, 1.15, 1.7, 3.8, 5.2], "RPBE": [0.92, 1.01, 3.2, 5.0, 6.3], "bonds_at_the_saddle": "Cl–H 1.47 Å", "log10_prefactor": 13.9}, {"step": "HCl* → HCl(g)", "times": "2", "rev-vdW-DF2": [0.28, 0.28, 11.7, 12.0, 12.2], "r²SCAN+rVV10": [0.34, 0.34, 10.9, 11.4, 11.7], "optB88-vdW": [0.31, 0.31, 11.3, 11.7, 12.0], "RPBE": [-0.08, 0.0, 13.0, 13.1, 13.1], "log10_prefactor": 14.4}]}, {"dose": "H2", "sum": "1/3 CoSi2(s) + 4 CoCl* + CH2CCCCH* + CH2CCC* + 29/2 H2(g) + 6 O* → 2/3 Co2Si(s) + 3 Co* + 9/2 C2H4(g) + 4 HCl(g) + 6 H2O(g)", "steps": [{"step": "CH2CCCCH* → CH2CCC* + CH*", "rev-vdW-DF2": [0.23, 1.3, 0.3, 2.6, 4.3], "r²SCAN+rVV10": [0.05, 1.39, -0.7, 1.8, 3.6], "optB88-vdW": [0.2, 1.17, 1.7, 3.8, 5.3], "RPBE": [0.09, 1.16, 1.7, 3.8, 5.3], "bonds_at_the_saddle": "C–C 2.39 Å", "log10_prefactor": 14.0}, {"step": "CH2CCC* → CH2C* + C2*", "times": "2", "rev-vdW-DF2": [0.79, 1.68, -3.9, -0.9, 1.3], "r²SCAN+rVV10": [0.79, 1.7, -4.2, -1.1, 1.1], "optB88-vdW": [0.6, 1.6, -3.0, -0.2, 1.9], "RPBE": [0.72, 1.64, -3.5, -0.6, 1.5], "bonds_at_the_saddle": "C–C 2.31 Å", "log10_prefactor": 13.9}, {"step": "H2(g) → H2*", "times": "29/2", "rev-vdW-DF2": [-0.39, 0.0, 5.8, 5.7, 5.7], "r²SCAN+rVV10": [-0.52, 0.0, 5.8, 5.7, 5.7], "optB88-vdW": [-0.36, 0.0, 5.8, 5.7, 5.7], "RPBE": [-0.22, 0.0, 5.7, 5.5, 5.3]}, {"step": "CoCl* → Co* + Cl*", "times": "4", "rev-vdW-DF2": [-0.51, 0.05, 11.8, 11.8, 11.9], "r²SCAN+rVV10": [-0.54, 0.11, 11.1, 11.3, 11.4], "optB88-vdW": [-0.54, 0.0, 12.3, 12.3, 12.3], "RPBE": [-0.55, 0.0, 12.5, 12.5, 12.4], "bonds_at_the_saddle": "Co–Cl 2.80 Å", "log10_prefactor": 12.3}, {"step": "H2* → 2 H*", "times": "29/2", "rev-vdW-DF2": [-0.13, 0.21, 12.0, 12.3, 12.5], "r²SCAN+rVV10": [-0.29, 0.2, 12.2, 12.5, 12.7], "optB88-vdW": [-0.09, 0.25, 11.7, 12.0, 12.3], "RPBE": [-0.07, 0.24, 11.8, 12.1, 12.3], "bonds_at_the_saddle": "H–H 1.38 Å", "log10_prefactor": 14.2}, {"step": "CH2C* + H* → CH2CH*", "times": "2", "rev-vdW-DF2": [-0.72, 0.57, 8.2, 9.2, 10.0], "r²SCAN+rVV10": [-0.72, 0.6, 7.9, 9.0, 9.8], "optB88-vdW": [-0.64, 0.67, 7.1, 8.3, 9.2], "RPBE": [-0.76, 0.55, 8.4, 9.4, 10.1], "bonds_at_the_saddle": "C–H 1.74 Å", "log10_prefactor": 14.2}, {"step": "C2* + H* → CHC*", "times": "2", "rev-vdW-DF2": [-0.43, 0.86, 4.5, 6.0, 7.1], "r²SCAN+rVV10": [-0.31, 1.09, 2.0, 4.0, 5.4], "optB88-vdW": [-0.41, 0.9, 4.0, 5.7, 6.8], "RPBE": [-0.49, 0.81, 5.0, 6.4, 7.5], "bonds_at_the_saddle": "C–H 1.61 Å", "log10_prefactor": 13.6}, {"step": "CHC* + H* → C2H2*", "times": "2", "rev-vdW-DF2": [-1.01, 0.82, 4.9, 6.4, 7.4], "r²SCAN+rVV10": [-0.97, 0.94, 3.6, 5.3, 6.4], "optB88-vdW": [-1.03, 0.9, 4.0, 5.6, 6.7], "RPBE": [-1.07, 0.85, 4.6, 6.1, 7.1], "bonds_at_the_saddle": "C–H 1.60 Å", "log10_prefactor": 13.6}, {"step": "C2H2* + H* → CH2CH*", "times": "2", "rev-vdW-DF2": [-0.11, 0.61, 6.6, 7.7, 8.5], "r²SCAN+rVV10": [0.11, 0.74, 5.2, 6.6, 7.6], "optB88-vdW": [-0.18, 0.63, 6.4, 7.6, 8.4], "RPBE": [-0.22, 0.58, 6.9, 8.0, 8.8], "bonds_at_the_saddle": "C–H 1.45 Å", "log10_prefactor": 13.1}, {"step": "CH* + H* → CH2*", "times": "1/2", "rev-vdW-DF2": [-0.41, 0.88, 4.1, 5.7, 6.9], "r²SCAN+rVV10": [-0.22, 1.2, 0.8, 3.0, 4.6], "optB88-vdW": [-0.49, 0.8, 5.0, 6.5, 7.5], "RPBE": [-0.45, 0.85, 4.4, 6.0, 7.1], "bonds_at_the_saddle": "C–H 1.68 Å", "log10_prefactor": 13.5}, {"step": "CH2* + CH* → CH2CH*", "times": "1/2", "rev-vdW-DF2": [0.04, 1.2, 0.1, 2.3, 3.9], "r²SCAN+rVV10": [0.27, 1.44, -2.5, 0.2, 2.1], "optB88-vdW": [0.04, 1.18, 0.2, 2.5, 4.0], "RPBE": [0.04, 1.23, -0.3, 2.0, 3.6], "bonds_at_the_saddle": "C–C 2.06 Å", "log10_prefactor": 12.9}, {"step": "CH2CH* + H* → C2H4*", "times": "9/2", "rev-vdW-DF2": [-0.28, 0.79, 4.6, 6.1, 7.1], "r²SCAN+rVV10": [-0.17, 0.72, 5.4, 6.7, 7.6], "optB88-vdW": [-0.41, 0.9, 3.5, 5.1, 6.3], "RPBE": [-0.44, 0.85, 4.0, 5.5, 6.6], "bonds_at_the_saddle": "C–H 1.46 Å", "log10_prefactor": 13.0}, {"step": "C2H4* → C2H4(g)", "times": "9/2", "rev-vdW-DF2": [1.42, 1.42, 2.6, 5.1, 6.8], "r²SCAN+rVV10": [1.61, 1.61, 0.6, 3.5, 5.4], "optB88-vdW": [1.48, 1.48, 1.9, 4.5, 6.3], "RPBE": [0.85, 0.85, 8.7, 10.1, 11.1], "log10_prefactor": 17.6}, {"step": "Co* → Co(s)", "reaction_energy_eV": {"rev-vdW-DF2": 1.18, "r²SCAN+rVV10": 1.08, "optB88-vdW": 1.07, "RPBE": 1.26}}, {"step": "H* + O* → OH*", "times": "16", "rev-vdW-DF2": [0.55, 1.37, -0.8, 1.7, 3.4], "r²SCAN+rVV10": [0.66, 1.56, -2.8, 0.1, 2.0], "optB88-vdW": [0.6, 1.45, -1.6, 1.0, 2.9], "RPBE": [0.51, 1.36, -0.7, 1.8, 3.5], "bonds_at_the_saddle": "O–H 1.30 Å", "log10_prefactor": 13.8}, {"step": "Cl* + OH* → HCl* + O*", "times": "4", "rev-vdW-DF2": [0.54, 0.54, 9.1, 10.0, 10.7], "r²SCAN+rVV10": [0.65, 0.65, 7.8, 9.0, 9.9], "optB88-vdW": [0.46, 0.46, 9.9, 10.6, 10.9], "RPBE": [0.41, 0.41, 10.1, 10.5, 10.7], "bonds_at_the_saddle": "Cl–H 1.44 Å, H–O 1.43 Å", "log10_prefactor": 14.8}, {"step": "HCl* → HCl(g)", "times": "4", "values": "as above"}, {"step": "2 OH* → H2O* + O*", "times": "6", "rev-vdW-DF2": [0.22, 0.34, 9.6, 10.0, 10.3], "r²SCAN+rVV10": [0.24, 0.41, 8.8, 9.4, 9.8], "optB88-vdW": [0.17, 0.33, 9.6, 10.1, 10.4], "RPBE": [0.04, 0.39, 9.0, 9.5, 9.9], "bonds_at_the_saddle": "O–H 1.19 Å, H–O 1.29 Å", "log10_prefactor": 13.0}, {"step": "H2O* → H2O(g)", "times": "6", "rev-vdW-DF2": [0.5, 0.5, 10.1, 10.9, 11.3], "r²SCAN+rVV10": [0.63, 0.63, 8.8, 9.7, 10.4], "optB88-vdW": [0.53, 0.53, 9.8, 10.6, 11.1], "RPBE": [0.19, 0.19, 13.0, 13.1, 13.1], "log10_prefactor": 15.3}, {"step": "2/3 CoSi2(s) → 1/3 Co2Si(s) + Si*", "times": "1/2", "reaction_energy_eV": {"rev-vdW-DF2": 0.46, "r²SCAN+rVV10": 0.41, "optB88-vdW": 0.42, "RPBE": 0.37}}, {"step": "2 Co(s) + Si* → Co2Si(s)", "times": "1/2", "reaction_energy_eV": {"rev-vdW-DF2": -1.32, "r²SCAN+rVV10": -0.97, "optB88-vdW": -1.18, "RPBE": -1.12}}]}]}, "competing_reactions": {"fastest_steps_of_each_reactant_and_ligand": {"Co(acac)3*": [{"step": "Co(acac)3* → Co(acac)2* + acac*", "values": "as above"}, {"step": "Co(acac)3* → Co(CH3C(O)CC(CH3)O)(acac)2* + H*", "rev-vdW-DF2": [-1.05, 0.71, 6.9, 8.0, 8.8], "r²SCAN+rVV10": [-1.36, 0.66, 7.4, 8.4, 9.2], "optB88-vdW": [-1.01, 0.81, 5.8, 7.1, 8.0], "RPBE": [-0.85, 0.96, 4.2, 5.8, 6.9], "bonds_at_the_saddle": "C–H 1.66 Å", "log10_prefactor": 14.3}, {"step": "Co(acac)3* → Co(acac)3(g)", "rev-vdW-DF2": [1.95, 1.95, 2.0, 5.7, 8.2], "r²SCAN+rVV10": [2.53, 2.53, -4.2, 0.5, 3.8], "optB88-vdW": [2.01, 2.01, 1.4, 5.2, 7.8], "RPBE": [-1.55, 0.0, 13.0, 13.1, 13.1], "log10_prefactor": 22.8}], "SiHCl3*": [{"step": "SiHCl3* → SiCl3* + H*", "values": "as above"}, {"step": "SiHCl3* → SiHCl3(g)", "rev-vdW-DF2": [0.43, 0.43, 12.1, 12.7, 13.1], "r²SCAN+rVV10": [0.48, 0.48, 11.6, 12.3, 12.8], "optB88-vdW": [0.53, 0.53, 11.1, 11.9, 12.4], "RPBE": [-0.24, 0.0, 13.0, 13.1, 13.1], "log10_prefactor": 16.5}, {"step": "SiHCl3* → SiHCl2* + Cl*", "rev-vdW-DF2": [-0.89, 0.37, 8.5, 9.1, 9.5], "r²SCAN+rVV10": [-1.13, 0.3, 9.2, 9.7, 10.1], "optB88-vdW": [-0.76, 0.46, 7.5, 8.3, 8.8], "RPBE": [-0.6, 0.67, 5.2, 6.4, 7.2], "bonds_at_the_saddle": "Si–Cl 2.15 Å", "log10_prefactor": 12.3}], "H2*": [{"step": "H2* → 2 H*", "values": "as above"}, {"step": "H2* → H2(g)", "values": "as above"}], "acac*": [{"step": "acac* → CH3C(O)CC(CH3)O* + H*", "rev-vdW-DF2": [0.21, 0.66, 8.1, 9.1, 9.8], "r²SCAN+rVV10": [0.15, 0.7, 7.6, 8.6, 9.4], "optB88-vdW": [0.2, 0.67, 7.9, 8.9, 9.7], "RPBE": [0.23, 0.73, 7.3, 8.4, 9.2], "bonds_at_the_saddle": "C–H 1.88 Å", "log10_prefactor": 14.8}, {"step": "acac* → CH3C(CH)O* + CH3CO*", "values": "as above"}, {"step": "acac* → CH3CCHC(CH3)O* + O*", "rev-vdW-DF2": [-1.22, 0.56, 7.6, 8.5, 9.2], "r²SCAN+rVV10": [-1.37, 0.56, 7.5, 8.5, 9.2], "optB88-vdW": [-1.24, 0.59, 7.2, 8.2, 8.9], "RPBE": [-1.21, 0.67, 6.4, 7.5, 8.4], "bonds_at_the_saddle": "C–O 1.78 Å", "log10_prefactor": 13.4}]}, "the_precursor_alone": {"about": "One dose and purge of the precursor on the clean face at 400 °C, in rev-vdW-DF2's simulation.", "gases_given_off_less_taken_up_per_nm2": {"H2(g)": 4.2, "Co(acac)3(g)": -0.63, "CH3CCH(g)": 0.18, "C2H2(g)": 0.028}, "left_on_each_nm2": {"Si*": 7.4, "Co*": 3.8, "O*": 3.8, "CH2CCC*": 0.91, "CH2CCCCH*": 0.75, "C2*": 0.74}, "one_of_its_routes": "Co(acac)3(g) → Co* + 3 CH2CCCCH* + 6 H2(g) + 6 O*", "steps": [{"step": "Co(acac)3(g) → Co(acac)3*", "values": "as above"}, {"step": "Co(acac)3* → Co(acac)2* + acac*", "values": "as above"}, {"step": "Co(acac)2* → Co(acac)* + acac*", "values": "as above"}, {"step": "Co(acac)* → Co(CH3C(O)CC(CH3)O)* + H*", "values": "as above"}, {"step": "Co(CH3C(O)CC(CH3)O)* → Co* + CH3C(O)CC(CH3)O*", "values": "as above"}, {"step": "acac* → CH3C(O)CC(CH3)O* + H*", "times": "2", "values": "as above"}, {"step": "CH3C(O)CC(CH3)O* → CH3CCC(CH3)O* + O*", "times": "3", "values": "as above"}, {"step": "CH3CCC(CH3)O* → CH3CCCCH3* + O*", "times": "3", "values": "as above"}, {"step": "CH3CCCCH3* → CH3CCCCH2* + H*", "times": "3", "values": "as above"}, {"step": "CH3CCCCH2* → CH2CCCCH2* + H*", "times": "3", "values": "as above"}, {"step": "CH2CCCCH2* → CH2CCCCH* + H*", "times": "3", "values": "as above"}, {"step": "2 H* → H2*", "times": "6", "values": "as above"}, {"step": "H2* → H2(g)", "times": "6", "values": "as above"}]}, "by_thermodynamics": {"about": "Each reactant's most favourable overall reaction by itself or with the film, whatever its rate, among the calculated solids and this network's gases, by rev-vdW-DF2's free energy at 300 °C.", "Co(acac)3": {"reaction": "19 CoSi2(s) + Co(acac)3(g) → 20 CoSi(s) + 3 SiO2(s) + 15 SiC(s) + 21/2 H2(g)", "electronic energy, and free energy at 200, 300 and 400 °C with each gas at 1 bar, in eV": {"rev-vdW-DF2": [-18.34, -24.27, -25.04, -25.79], "r²SCAN+rVV10": [-18.77, -24.7, -25.47, -26.23], "optB88-vdW": [-19.28, -25.2, -25.98, -26.73], "RPBE": [-12.82, -18.75, -19.52, -20.28]}, "agreement": "The functionals agree on the sign at 300 °C, where they differ by up to 6.46 eV, or 27% of its mean size."}, "SiHCl3": {"reaction": "SiHCl3(g) → 1/4 Si(s) + 3/4 SiCl4(g) + 1/2 H2(g)", "electronic energy, and free energy at 200, 300 and 400 °C with each gas at 1 bar, in eV": {"rev-vdW-DF2": [-0.01, -0.08, -0.09, -0.1], "r²SCAN+rVV10": [0.0, -0.07, -0.08, -0.09], "optB88-vdW": [0.0, -0.06, -0.07, -0.09], "RPBE": [0.08, 0.01, 0.0, -0.01]}, "agreement": "The functionals disagree on the sign at 300 °C, where they differ by up to 0.09 eV."}, "H2": "none"}, "decomposition_in_the_gas": {"method": "Single points in Gaussian bases in our DFT code, on PBE0-D3(BJ) structures, for the single steps that a search with the learned potential OrbMol-v2 found likeliest. Saddles have transition-state theory's rates, and bonds that break without one a ceiling, from rejoining at every collision. The rates are for 10 Pa of the vapour in 100 Pa of N2, and are forward ones alone, so less is lost where the products rejoin. Surfaces, chains and routes of several steps aren't counted, and can be far faster. Against 5 measured rates of silanes' and aluminium alkyls' eliminations at high pressure, the rates were off by a mean factor of 18.1 in ωB97M-V, 19.8 in PBE0-D3(BJ) and 86.0 in r²SCAN-D4. As free-energy barriers, in ωB97M-V, 8 differences between them of over 0.2 eV (0.68 on average) were 29% off, and 100% had the right sign. So ωB97M-V missed our pass mark (tenfold, with differences under 50% off and 85% right in sign). No transition metal's rate was checked, nor the slowing at low pressure. These rates aren't in the simulation.", "Co(acac)3": {"fastest_at_400_°C": "Co(acac)3 → Co(acac)2 + acac", "doubts": ["Some of these results are doubtful; see the notes after them."], "log10 of a ceiling on the calculated channels' forward rate per second at 200, 300 and 400 °C": {"ωB97M-V": [3.7, 6.5, 6.8], "PBE0-D3(BJ)": [6.1, 6.8, 6.8], "r²SCAN-D4": [-4.1, 0.7, 4.1], "ωB97M(2)": [-4.9, 0.1, 3.5]}, "notes_on_the_results": {"doubts": ["The fastest channel, Co(acac)3 → Co(acac)2 + acac, needs a change of spin, so its real rate may be lower by many powers of ten."]}}, "SiHCl3": {"fastest_at_400_°C": "SiHCl3 → SiCl2 + HCl", "log10 of the calculated channels' forward rate per second at 200, 300 and 400 °C": {"ωB97M-V": [-18.0, -12.5, -8.6], "PBE0-D3(BJ)": [-16.2, -11.0, -7.4], "r²SCAN-D4": [-15.6, -10.5, -7.0], "ωB97M(2)": [-18.8, -13.1, -9.2], "CCSD(T)": [-18.4, -12.8, -8.9]}}, "H2": {"fastest_at_400_°C": "H2 → 2 H", "log10 of a ceiling on the calculated channels' forward rate per second at 200, 300 and 400 °C": {"ωB97M-V": [-39.8, -31.6, -25.8], "PBE0-D3(BJ)": [-38.0, -30.1, -24.5], "r²SCAN-D4": [-39.4, -31.3, -25.6], "ωB97M(2)": [-39.8, -31.6, -25.8], "CCSD(T)": [-40.2, -31.9, -26.1]}}}}, "simulated_growth": {"about": "Simulated every 25 °C. Growth is the metal's atoms a nm² in the last cycle, and counts from 0.15. It's unlimited, as in chemical vapour deposition, if it's over 30 or if a dose of the precursor by itself still deposits over a quarter as much after 200 to 1,900 s of it, on the shared steps, which lack any traps or routes that this cycle's add. That deposit may then still be changing, by tenfold or more. What one reactant deposits otherwise is named at about that share, and etching is a net loss of the metal. Such rates assume an endless supply of gas. Self-limited growth needn't be saturated, since the cycle may clear the residues that stop a reactant by itself. A window is where growth is self-limited, the metal's share of the deposit is within 9 at.% of the film's, the precursor doesn't go on depositing with its residues, and no foreign solid is named. One is named only if it's favoured at the end of every dose (in unlimited growth, of the precursor's), among the elements and the incomplete set of compounds, nearly all binary, that were calculated. The face also has to hold over one atom a nm² of each of its foreign elements, even if only in whole ligands, so a solid may be favoured within a window too. Of several, the one that gains most for each of its atoms is named, though another may be more stable. All four functionals put every checked deposition from a halide, a carbonyl or RuO4 too far uphill, by about half of its enthalpy's mean size, so a lack of growth, or etching, may be false even where they agree.", "doubt": "The precursor's carbon has no sink in the model's main runs, so any that stays shuts the face, and limits the growth by assumption. A lack of deposition by the precursor alone, or a window's upper end, is therefore no sign that it's stable. In the other limit, if its carbon can also become graphite with no barrier, which may be too easy, the precursor alone still stops up to 650 °C in rev-vdW-DF2. Other residues, or fragments that don't reach bare C, can still shut the face, so that is no sign of stability either. Up to 400 °C the film is etched as CoCl2 in only some functionals (375 to 400 °C in r²SCAN+rVV10; 375 to 400 °C in optB88-vdW; 400 °C in RPBE), so that may be their error. Near or below the simulated amounts of O*, DFT's layers rebuild the face or react, so their saturation is unsure, and a real face may go on reacting.", "rev-vdW-DF2": {"outcomes": {"50 to 175 °C": "no growth of CoSi2, with solid SiO2 favoured", "200 °C": "no growth of CoSi2, with solid C favoured", "225 to 250 °C": "no growth of CoSi2, with solid SiO2 favoured", "275 to 300 °C": "no growth of CoSi2, with solid C favoured", "325 to 450 °C": "no growth of CoSi2, with solid SiO2 favoured", "475 to 500 °C": "etching, with solid SiO2 favoured", "525 to 550 °C": "etching", "575 to 650 °C": "etching; a dose converts or removes nearly all of the main solid within reach, so the amounts may depend on that assumed depth"}, "°C": [100, 150, 200, 250, 300, 350, 400], "Co in a cycle": [0, 0, 0, 0, 0, 0, -0.0083], "Si in a cycle": [0, -0.033, 0, 0, 0, 0, -0.017], "Co from the precursor alone, with no sink for its carbon": [0, 0, 0, 0, 0, 0, 0], "Co from the precursor alone, if its residues can form solids, and its carbon graphite, with no barrier": [0, 0, 0, 0, 0, 0.021, 0], "still_changing_in_the_last_cycle": "175 °C", "where_the_film_loses_almost_only_Si,_which_can't_last": "150 and 325 °C", "C left in broken ligands by its first dose": [13, 13, 12, 9.8, 9.7, 9.4, 8.9], "at_400_°C_where_the_cycles_give_no_growth": {"left_on_each_nm2": {"O*": 9.9, "Co*": 5.0, "CoCl*": 4.3}}}, "r²SCAN+rVV10": {"outcomes": {"50 to 350 °C": "no growth of CoSi2, with solid SiO2 favoured", "375 to 400 °C": "etching, with solid SiO2 favoured", "425 °C": "etching, with solid SiO2 favoured; a dose converts or removes nearly all of the main solid within reach, so the amounts may depend on that assumed depth", "450 to 650 °C": "etching; a dose converts or removes nearly all of the main solid within reach, so the amounts may depend on that assumed depth"}, "°C": [100, 150, 200, 250, 300, 350, 400], "Co in a cycle": [0, 0, 0, 0.024, 0, 0, -0.95], "Si in a cycle": [0, 0, 0.006, 0.047, 0.0085, 0, -1.9], "Co from the precursor alone, with no sink for its carbon": [0, 0, 0, 0, 0, 0, 0], "Co from the precursor alone, if its residues can form solids, and its carbon graphite, with no barrier": [0, 0, 0, 0, 0, 0.006, 0], "still_changing_in_the_last_cycle": "250 to 300 °C", "earlier_cycles_that_did_grow_where_the_last_doesn't,_if_ten_or_more": {"325 °C": 11}, "C left in broken ligands by its first dose": [12, 11, 10, 9.9, 9.8, 9.6, 9.2], "at_350_°C_where_the_cycles_give_no_growth": {"left_on_each_nm2": {"O*": 9.9, "Co*": 4.9, "Si*": 0.32}, "most_limiting_step": "2 OH* → H2O* + O*, in the dose and purge of H2. Its barrier on the bare face is 0.41 eV. Made ten times faster both ways, it raises the growth a few cycles later from 5.4e-05 to 0.001, the most of 50 tried that pile up no residue. Over the last 20 of 200 more cycles the mean growth is 0.0012 with that haste, and 5.4e-05 without."}}, "optB88-vdW": {"outcomes": {"50 to 75 °C": "no growth of CoSi2, with solid C favoured", "100 to 175 °C": "no growth of CoSi2, with solid SiO2 favoured", "200 °C": "no growth of CoSi2, with solid C favoured", "225 °C": "no growth of CoSi2, with solid SiO2 favoured", "250 to 300 °C": "no growth of CoSi2, with solid C favoured", "325 to 350 °C": "no growth of CoSi2, with solid SiO2 favoured", "375 to 450 °C": "etching, with solid SiO2 favoured", "475 to 650 °C": "etching; a dose converts or removes nearly all of the main solid within reach, so the amounts may depend on that assumed depth"}, "°C": [100, 150, 200, 250, 300, 350, 400], "Co in a cycle": [0, 0, 0, 0, 0, -0.083, -0.38], "Si in a cycle": [-0.0079, 0, 0, 0, -0.006, -0.17, -0.75], "Co from the precursor alone, with no sink for its carbon": [0, 0, 0, 0, 0, 0, 0], "Co from the precursor alone, if its residues can form solids, and its carbon graphite, with no barrier": [0, 0, 0, 0, 0.0082, 0, 0], "still_changing_in_the_last_cycle": "300 °C", "where_the_film_loses_almost_only_Si,_which_can't_last": "125 °C", "C left in broken ligands by its first dose": [13, 12, 9.7, 9.4, 9.0, 8.8, 8.6], "at_350_°C_where_the_cycles_give_no_growth": {"left_on_each_nm2": {"O*": 9.9, "Co*": 5.0, "CoCl*": 4.4}}}, "RPBE": {"outcomes": {"50 to 375 °C": "no growth of CoSi2", "400 to 450 °C": "etching", "475 to 650 °C": "etching; a dose converts or removes nearly all of the main solid within reach, so the amounts may depend on that assumed depth"}, "°C": [100, 150, 200, 250, 300, 350, 400], "Co in a cycle": [0, -0.0073, -0.0069, 0, -0.0068, -0.044, -0.2], "Si in a cycle": [0, -0.017, -0.014, 0, -0.014, -0.088, -0.39], "Co from the precursor alone, with no sink for its carbon": [0, 0, 0, 0, 0, 0, "etches all within reach"], "Co from the precursor alone, if its residues can form solids, and its carbon graphite, with no barrier": [0, 0, 0, 0, 0, 0, 0], "still_changing_in_the_last_cycle": "75 and 200 to 225 °C", "where_the_film_loses_almost_only_Si,_which_can't_last": "175 °C", "C left in broken ligands by its first dose": [0, 0, 0, 0, 0, 0, 0], "at_375_°C_where_the_cycles_give_no_growth": {"left_on_each_nm2": {"Co*": 5.0, "CoCl*": 4.7}}}, "rev-vdW-DF2, if every adsorbate crowds every other": {"50 °C": "no growth of CoSi2, with solid C favoured", "75 to 150 °C": "no growth of CoSi2, with solid SiO2 favoured", "175 to 250 °C": "no growth of CoSi2, with solid C favoured", "275 to 325 °C": "no growth of CoSi2, with solid SiO2 favoured", "350 to 650 °C": "no growth of CoSi2"}, "rev-vdW-DF2, if a metal atom can join or leave the film with one halogen, as at a kink": {"50 to 175 °C": "no growth of CoSi2, with solid SiO2 favoured", "200 °C": "no growth of CoSi2, with solid C favoured", "225 to 250 °C": "no growth of CoSi2, with solid SiO2 favoured", "275 to 300 °C": "no growth of CoSi2, with solid C favoured", "325 to 450 °C": "no growth of CoSi2, with solid SiO2 favoured", "475 to 500 °C": "etching, with solid SiO2 favoured", "525 to 550 °C": "etching", "575 to 650 °C": "etching; a dose converts or removes nearly all of the main solid within reach, so the amounts may depend on that assumed depth"}}, "one_simulated_cycle": {"about": "Cycle 100 of rev-vdW-DF2's simulation at 400 °C, on each nm². Only the largest amounts are given.", "doses": [{"dose": "Co(acac)3", "gases_given_off_less_taken_up": {"H2(g)": 0.015}, "left_after_its_purge": {"O*": 9.9, "Co*": 5.0, "CoCl*": 4.3}, "change_in_solids": {"Co(s)": -0.023}}, {"dose": "SiHCl3", "gases_given_off_less_taken_up": {"SiCl2(g)": 1.2, "SiHCl3(g)": -1.2, "HCl(g)": 0.41, "H2(g)": 0.4, "CoCl2(g)": 0.0099}, "left_after_its_purge": {"O*": 9.9, "Co*": 5.0, "CoCl*": 5.0, "Cl*": 0.078}, "change_in_solids": {"Co(s)": -0.63, "Co2Si(s)": -0.029}}, {"dose": "H2", "gases_given_off_less_taken_up": {"HCl(g)": 0.75, "H2(g)": -0.41, "H2O(g)": 0.0092, "C2H4(g)": 0.0073, "CH4(g)": 0.0052}, "left_after_its_purge": {"O*": 9.9, "Co*": 5.0, "CoCl*": 4.3}, "change_in_solids": {"Co(s)": 0.65}}]}, "simulated_window_up_to_400_°C": {"rev-vdW-DF2": "none", "r²SCAN+rVV10": "none", "optB88-vdW": "none", "RPBE": "none", "agreement": "No functional has one.", "rev-vdW-DF2, if every adsorbate crowds every other": "none", "rev-vdW-DF2, if a metal atom can join or leave the film with one halogen, as at a kink": "none"}}